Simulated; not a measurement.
{"formula": "Rb2CrSnCl6", "space_group": "C2/m", "property": "relaxed structure and formation energy", "method": {"name": "r²SCAN+U+rVV10 (U = 1 eV on Cr)", "program": "dft", "known_error": "On oxides and halides with a U in our tests, it missed measured formation enthalpies by 0.03 eV per atom and volumes by 2% on average. Its competing phases and elements may have used any of our builds. Put on one zero, their energies agreed within 0.13 meV per atom in nine of ten, but about one magnetic run in fifty ended in another state."}, "notes": ["A learned potential took the relaxation's first steps, and DFT finished it. No distortion of lower symmetry was looked for, except any that an order of spins or orbitals brings, so the crystal may be unstable against one.", "The values with spin–orbit coupling rest on a further run, with no atom moved and the spins started along c. All the others leave it out.", "The hull is built from a list of measured and predicted phases of these elements, in the same method. Most of those were relaxed by a learned potential and then loosely by DFT, which in a few left the potential's cell as it was.", "The energies of the metals with a U, and of O₂, F₂ and Cl₂, each have a shift that is fitted to measured formation enthalpies.", "A label such as Cl1 counts that element's sites, in the structure's order.", "The formation energy is relative to bcc Rb, Cr's fitted energy, grey Sn and Cl₂'s fitted energy.", "Our list of phases has no other structure of this formula, so none was compared.", "Its gap is called direct or indirect in the zone of the magnetic cell, which is twice as large as the crystal's primitive cell and folds its bands.", "In our tests on five chlorides and bromides, the gap in r²SCAN with a U was up to 1.5 eV too narrow.", "r²SCAN+U+rVV10 can choose the wrong magnetic order, or give one to a crystal that really has none.", "With a U, an order of the d orbitals can distort a crystal far more than it really does."], "caution": "Some of these results are doubtful; see the notes after them.", "values": {"formation_energy_eV_per_atom": -1.652, "energy_above_hull_meV_per_atom": 47, "band_gap_eV": 0.99, "gap_is_direct": false, "least_direct_gap_eV": 1.04, "density_g_per_cm3": 3.24, "volume_Å3_per_atom": 28.41, "magnetic_order": "antiferromagnetic", "kind_of_order_is_decided_in_this_method": false, "net_moment_μB_per_formula_unit": 0.0, "formation_energy_with_spin_orbit_eV_per_atom": -1.648, "band_gap_with_spin_orbit_eV": 0.98, "dimensions_of_bonding": 3, "is_polar": false, "nearest_neighbours_Å": {"Cr–Cl": 2.42, "Sn–Cl": 2.76, "Rb–Cl": 3.27}, "neighbours": {"Rb": "9 Cl at 3.27 to 3.90 Å [3 more Cl at 4.13 to 4.24 Å]", "Cr": "6 Cl (4 at 2.42 and 2 at 2.71 Å) [CrCl₆ octahedron, uneven bonds]", "Sn": "6 Cl (2 at 2.76 and 4 at 2.80 Å) [SnCl₆ octahedron, angles 85 to 95°]", "Cl1": "1 Cr at 2.71 Å, 1 Sn at 2.76 Å (Cr–Cl–Sn 159°) and 3 Rb (1 at 3.27 and 2 at 3.62 Å)", "Cl2": "1 Cr at 2.42 Å, 1 Sn at 2.80 Å (Cr–Cl–Sn 161°) and 3 Rb (1 at 3.37, 1 at 3.42 and 1 at 3.90 Å)"}, "lowest_mixture_of_other_formulas": [{"formula": "Rb3Cr2Cl9", "space_group": "P6_3/mmc", "share_of_atoms": 0.7, "formation_energy_eV_per_atom": -1.846, "structure_is_by_analogy": true}, {"formula": "RbSnCl3", "space_group": "P2_1/c", "share_of_atoms": 0.25, "formation_energy_eV_per_atom": -1.623, "structure_is_by_analogy": true}, {"formula": "Sn", "share_of_atoms": 0.05}], "energy_above_that_mixture_meV_per_atom": 47}, "structure": {"cell": {"a": 12.73, "b": 7.154, "c": 7.395, "beta": 122.48}, "sites": [["Rb", "4i", 0.2578, 0, 0.7659], ["Cr", "2a", 0, 0, 0], ["Sn", "2d", 0, 0.5, 0.5], ["Cl", "4i", 0.2453, 0, 0.3132], ["Cl", "8j", 0.0392, 0.2368, 0.8104]], "relaxed_in": "r²SCAN+U+rVV10 (U = 1 eV on Cr)", "before_relaxation": {"source": "a calculated one from the Alexandria database", "space_group": "Fm-3m", "cell": {"a": 10.576}, "sites": [["Rb", "8c", 0.25, 0.25, 0.25], ["Cr", "4a", 0, 0, 0], ["Sn", "4b", 0.5, 0.5, 0.5], ["Cl", "24e", 0.2352, 0, 0]]}}, "notes_on_the_results": {"notes": ["The crystal's relaxation began in space group Fm-3m with 10 atoms in the primitive cell, and didn't keep that symmetry.", "Through its 6 Cl, Cr shares corners with 6 Sn. Through its 6 Cl, Sn shares corners with 6 Cr. That count leaves out Rb.", "The magnetic order is undecided, since the lowest states are too close to rank with confidence.", "The gap depends on the order: in r²SCAN+U+rVV10 and on the same k-points, another state, with a net moment of 4.0 μB per formula unit, has a gap that is 0.75 eV narrower.", "Occupations of the d shells' natural orbitals, out of 1 for each spin, with U = 1 eV on Cr: Cr, majority 0.99 × 3, 0.96, 0.28 and minority 0.17, 0.09, 0.05, 0.04 × 2.", "The electrons with a U may settle in several states, and this is the lowest that a search found in this cell. The orbitals with a U have less symmetry than the starting structure, and the atoms were free to follow."]}, "run_times": {"relaxation_and_ground_state": ["The learned potential PET-OMat, first guess at the structure, which DFT may not use (10 atoms): 9 s on 4 vCPUs (AMD EPYC).", "r²SCAN+U+rVV10 single point, 16 runs (spin-polarised): from 10 s (10 atoms, 3×3×3 k-mesh) to 30 s (20 atoms, 32 k-points, light settings) on 4 vCPUs (Intel Xeon), summing to 4.8 min.", "r²SCAN+U+rVV10 single point, 10 runs (20 atoms, spin-polarised): from 7 s (32 k-points, light settings) to 72 s (256 k-points) on 16 vCPUs (Intel Xeon), summing to 4.5 min.", "r²SCAN+U+rVV10 search for the lowest filling of the orbitals, 3 runs (spin-polarised, light settings): from 49 s (20 atoms, 4 k-points) to 2.4 min (10 atoms, 2×2×2 k-mesh) on 4 vCPUs (Intel Xeon), summing to 4.8 min.", "r²SCAN+U+rVV10 relaxation (10 atoms, 5×5×5 k-mesh, spin-polarised, 5 steps): 50 s on 16 vCPUs (Intel Xeon).", "r²SCAN+U+rVV10 single point, 4 runs (spin-polarised, light settings): from 24 s (10 atoms, 4×4×4 k-mesh) to 67 s (20 atoms, 32 k-points) on 4 vCPUs (Intel Xeon), summing to 2.5 min.", "r²SCAN+U+rVV10 single point, 2 runs (spin-polarised, light settings): 12 s (20 atoms, 32 k-points) and 30 s (40 atoms, 16 k-points) on 16 vCPUs (Intel Xeon).", "r²SCAN+U+rVV10 relaxation, 8 runs (spin-polarised): from 10 s (10 atoms, 7×7×7 k-mesh, 3 steps) to 53 s (20 atoms, 32 k-points, 8 steps) on 16 vCPUs (Intel Xeon), summing to 3.0 min.", "r²SCAN+U+rVV10 single point with band energies, 4 runs (20 atoms, spin-polarised): from 24 s (24 k-points, bands at 13 k-points) to 80 s (256 k-points, bands at 30 k-points) on 16 vCPUs (Intel Xeon), summing to 3.8 min.", "r²SCAN+U+rVV10+SOC single point with band energies (20 atoms, 24 k-points, bands at 13 k-points): 78 s on 16 vCPUs (Intel Xeon).", "Together these used 4.6 vCPU-hours."]}}